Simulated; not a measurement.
{"formula": "LiHCl2", "space_group": "Cm", "property": "refractive index and optical absorption", "method": {"name": "r²SCAN+rVV10 by independent particles, moved to HSE06's gap, without excitons, local fields, phonons or spin–orbit coupling", "program": "dft", "known_error": "In our tests on 54 crystals with direct gaps over 1.2 eV, it missed the refractive index measured below the gap by 3% on average, while Abbe numbers were about a quarter too high, and absorption near the edge was often only half the measured."}, "notes": ["Local fields would lower the index and the absorption most for light polarised perpendicular to its layers. In our tests on four layered semiconductors, that index less the one within the layers was 0.2 to 0.6 too high, so a large birefringence may be half the real one, and a small one many times too small or of the wrong sign.", "The onsets rest on HSE06's gap, which is too narrow in such halides, and leave out excitons, which lower a real edge and so take back part of that error. In our tests on five, that gap lay from 1.5 eV under the measured edge of absorption to 0.3 above it.", "The remaining notes are on the crystal's structure and ground state.", "The gap of a halide in r²SCAN+rVV10 is typically 25 to 35% too narrow, by our tests."], "values": {"refractive_index_at_long_wavelengths": 1.6, "electronic_permittivity": 2.57, "refractive_index_at_589_nm": 1.62, "refractive_index_at_589_nm_by_polarisation": {"along b": 1.56, "nearly perpendicular to the bc plane": 1.57, "at 4° from c": 1.73}, "birefringence_at_long_wavelengths": 0.162, "birefringence_at_589_nm": 0.172, "abbe_number": 50, "onset_of_direct_absorption_at_1_per_μm_eV": 7.23, "onset_above_band_gap_eV": 0.03, "onset_of_direct_absorption_at_10_per_μm_eV": 7.63, "direct_absorption_at_589_nm_per_μm": 0, "efficiency_of_an_ideal_solar_cell_0.5_μm_thick_by_direct_absorption_percent": 0.0}, "structure": {"cell": {"a": 6.631, "b": 3.895, "c": 6.775, "beta": 119.38}, "sites": [["Li", "2a", 0, 0, 0], ["H", "2a", 0.255, 0, 0.5591], ["Cl", "2a", 0.2802, 0, 0.8828], ["Cl", "2a", 0.3102, 0, 0.3965]], "relaxed_in": "r²SCAN+rVV10", "starting_structure": "a calculated one from the Alexandria database"}, "ground_state": {"method": "r²SCAN+rVV10", "program": "dft", "energy_above_hull_meV_per_atom": 38, "magnetic_order": "none"}, "notes_on_the_results": {"notes": ["Every transition is moved up by 0.81 eV, which makes the least direct gap 7.20 eV, as in HSE06. That is also its band gap.", "The transition across r²SCAN+rVV10's least direct gap, at Γ, is allowed: its Kane energy 2|p|²/m is 4.10 eV, as a mean over polarisations. Another strong transition lies only 0.15 eV higher, and isn't counted.", "Some polarisation reaches 1 per μm at 7.20 eV, and at 7.49 eV all of them do, a spread of 0.29 eV. The first polarisation lies nearly perpendicular to the ab plane and the last along b, 90° apart.", "Up to 14 eV, the mean ε₂, smoothed by 0.1 eV, has peaks of 3.2 at 8.2 eV, 3.9 at 10.3 eV and 3.7 at 12.9 eV."]}, "run_times": {"this_property": ["HSE06 single point with band energies (4 atoms, 75 k-points, bands at 5 k-points): 9 s on 16 vCPUs (Intel Xeon).", "r²SCAN+rVV10 single point with independent-particle optics (4 atoms, 240 k-points, 60-point k-mesh for the optics, 26 bands, k·p interpolation between the k-points): 28 s on 4 vCPUs (Intel Xeon).", "r²SCAN+rVV10 single point with independent-particle optics (4 atoms, 240 k-points, 1 k-point for the optics, 11 empty bands): 20 s on 4 vCPUs (Intel Xeon).", "Together these used 5.6 vCPU-minutes."]}}